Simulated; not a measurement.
{"formula": "C9H5ClN2O2", "space_group": "P-1", "property": "orbital make-up of the electronic states", "method": {"name": "r²SCAN+rVV10, with Löwdin's projections of the states", "program": "our DFT code", "known_error": "In our tests on 61 crystals, our DFT code and VASP agreed within 0.05 eV on a centre and 1 point on a share nine times in ten, but another choice of orbitals often changes a share by 10 to 60% of itself, and typically moves a centre by 0.1 eV, or by 0.3 for an early metal's d and 0.7 for a metal's p."}, "notes": ["Our DFT code projects the states on free atoms' orbitals, made orthogonal by Löwdin's method, and our own script averages over energy, so counts and shares are approximate.", "A shell's centre is the mean energy of the middle 80% of its filled states, over all its element's atoms, and its marks are the means around their 10% and 90% points. Its count includes its share of the bonds, so a formally empty shell has one too.", "Energies are from the valence-band top, and states are counted down to −12 eV. A shell may have gaps between its marks, so its centre is a mean and needn't be a level. Weight in a distant band can pull a mark far out, and the centre too.", "The shares of the highest filled and the lowest empty state are means over any states that are degenerate with them. Those within 0.3 eV can differ, since a flatter band nearby can outweigh that state.", "The rest of the states lies in shells that aren't named, such as most elements' outer s, or in no orbital, as between the atoms.", "The remaining notes are on the crystal's structure and ground state.", "In a crystal of molecules, the gap in r²SCAN+rVV10 was typically 35 to 45% narrower than by G₀W₀ in our tests."], "caution": "Some of these results are doubtful; see the notes after them.", "values": {"filled_shells": {"C 2p": {"electrons_per_atom": 2.5, "centre_eV": -5.91, "lower_mark_eV": -10.0, "upper_mark_eV": -1.4}, "H 1s": {"electrons_per_atom": 0.6, "centre_eV": -6.36, "lower_mark_eV": -9.4, "upper_mark_eV": -3.0}, "O 2p": {"electrons_per_atom": 4.1, "centre_eV": -5.65, "lower_mark_eV": -9.7, "upper_mark_eV": -2.5}, "N 2p": {"electrons_per_atom": 3.5, "centre_eV": -4.0, "lower_mark_eV": -9.1, "upper_mark_eV": -1.6}, "Cl 3p": {"electrons_per_atom": 5.0, "centre_eV": -3.79, "lower_mark_eV": -6.9, "upper_mark_eV": -1.9}}, "shares_within_0.3_eV_of_the_valence_band_top_percent": {"C 2p": 73, "O 2p": 12, "H 1s": 5, "Cl 3p": 4, "N 2p": 4, "the rest": 1}, "shares_within_0.3_eV_of_the_conduction_band_bottom_percent": {"C 2p": 79, "N 2p": 10, "O 2p": 5, "H 1s": 1, "the rest": 4}, "shares_of_the_highest_filled_state_percent": {"C 2p": 73, "O 2p": 14, "H 1s": 5, "N 2p": 3, "Cl 3p": 3, "the rest": 1}, "shares_of_the_lowest_empty_state_percent": {"C 2p": 81, "N 2p": 8, "O 2p": 6, "H 1s": 1, "the rest": 4}}, "structure": {"cell": {"a": 6.562, "b": 6.68, "c": 9.586, "alpha": 82.83, "beta": 75.97, "gamma": 71.61}, "sites": [["C", "2i", 0.0263, 0.1745, 0.2924], ["C", "2i", 0.0364, 0.7035, 0.1322], ["C", "2i", 0.0396, 0.7448, 0.9824], ["C", "2i", 0.1166, 0.6275, 0.3398], ["C", "2i", 0.1482, 0.2866, 0.7651], ["C", "2i", 0.1684, 0.2177, 0.052], ["C", "2i", 0.1828, 0.7885, 0.7315], ["C", "2i", 0.2186, 0.7483, 0.8709], ["C", "2i", 0.3675, 0.2289, 0.7994], ["H", "2i", 0.0574, 0.1442, 0.4005], ["H", "2i", 0.2252, 0.5766, 0.414], ["H", "2i", 0.3809, 0.7198, 0.8922], ["H", "2i", 0.4719, 0.0721, 0.7649], ["H", "2i", 0.4541, 0.3436, 0.75], ["O", "2i", 0.21, 0.6485, 0.1979], ["O", "2i", 0.3502, 0.2303, 0.9532], ["N", "2i", 0.0954, 0.3353, 0.6321], ["N", "2i", 0.1988, 0.1785, 0.1849], ["Cl", "2i", 0.4016, 0.7874, 0.5873]], "relaxed_in": "r²SCAN+rVV10", "starting_structure": "a measured one from the Crystallography Open Database"}, "ground_state": {"method": "r²SCAN+rVV10", "program": "our DFT code", "energy_above_hull_meV_per_atom": 359, "magnetic_order": "none"}, "notes_on_the_results": {"notes": ["What a shell has below the lowest energy that is counted, as in the 2s bands of N, O and F, is left out, so its count can be short. That limit may run through a band here, so the marks and centres of C 2p may depend on it.", "The remaining notes are on the crystal's structure and ground state.", "Its volume ends 7% smaller than in the measured structure from which it began. The calculation leaves out thermal and zero-point expansion."]}, "run_times": {"this_property": ["Our DFT code, r²SCAN+rVV10 single point with density of states (38 atoms, 48 k-points, 486-point k-mesh for the density of states): 67 s on 16 vCPUs (AMD EPYC)."]}}